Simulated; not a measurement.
{"formula": "Y5Co2Al2", "space_group": "Pbam", "property": "Bader charges", "method": {"name": "r²SCAN, with Bader's analysis of the density", "program": "our DFT code", "known_error": "In our tests on over 100 crystals, our DFT code's and VASP's mean charges of an element differed by 0.01 e in the median, and by about 0.3 e at most, in perchlorates, where our DFT code's match a calculation with all the electrons."}, "notes": ["Sites are numbered by element in the order of the structure's list, and are given only where an element's atoms differ by 0.05 e or more.", "A Bader charge is not an oxidation state: in a salt it's usually smaller, and in an alloy it also counts how the atoms share the space.", "Our own script averages the atoms' charges, and gives any maximum of the density on a bond between two like atoms of a non-metal or metalloid to those atoms.", "Electrons between the atoms, as in an electride, count as an atom's unless the density has a maximum there.", "The remaining notes are on the crystal's structure and ground state.", "r²SCAN puts the magnetic metals Cr, Fe and Co too low in energy beside many of their compounds, so one that has been made can seem unstable, most of all where that element is among its competing phases.", "r²SCAN can give a metal moments that are too large, or that the real one lacks, and can choose the wrong order."], "values": {"mean_charges_e": {"Y": 1.18, "Co": -1.66, "Al": -1.29}, "charges_of_unlike_sites_e": {"Y1": 1.1, "Y2": 1.07, "Y3": 1.34}, "mean_basin_volumes_Å3": {"Y": 20.0, "Co": 22.5, "Al": 30.9}}, "structure": {"cell": {"a": 7.058, "b": 13.942, "c": 4.207}, "sites": [["Y", "2a", 0, 0, 0], ["Y", "4g", 0.063, 0.2457, 0], ["Y", "4h", 0.153, 0.5884, 0.5], ["Co", "4g", 0.119, 0.4438, 0], ["Al", "4h", 0.2051, 0.8662, 0.5]], "relaxed_in": "r²SCAN", "starting_structure": "a guess, made by putting other elements into another crystal's structure, and relaxing or resizing it with learned potentials"}, "ground_state": {"method": "r²SCAN", "program": "our DFT code", "energy_above_hull_meV_per_atom": 4, "magnetic_order": "antiferromagnetic"}, "run_times": {"this_property": ["Our DFT code, r²SCAN single point with Bader charges (36 atoms, 112 k-points, spin-polarised): 3.8 min on 16 vCPUs (AMD EPYC)."]}}